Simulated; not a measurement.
{"formula": "In2Sn2S5", "space_group": "C2/m", "property": "effective masses", "method": {"name": "r²SCAN+rVV10 without spin–orbit coupling or phonons, as the bare bands' conductivity masses, averaged over each edge's carriers at 300 K", "program": "The DFT code and BoltzTraP2 26.3.1"}, "notes": ["A carrier's mass is the harmonic mean over directions.", "The distance to the next band is the least at one k-point, among the states within 0.1 eV of the edge.", "Coordinates of k are in the reciprocal axes of the conventional cell."], "caution": "Some of these results are doubtful; see the notes after them.", "values": {"electron_mass_mₑ": 0.42, "electron_masses_by_direction_mₑ": {"along b": 0.38, "at 3° from c": 0.43, "at 3° from the normal to the bc plane": 0.48}, "electron_density_of_states_mass_mₑ": 0.64, "effective_density_of_conduction_states_at_300_K_per_cm3": 1.3e+19, "conduction_bottom_at": "near k = (0.34, 0, 0.11)", "distance_to_the_next_conduction_band_eV": 0.34, "hole_mass_mₑ": 0.88, "hole_masses_by_direction_mₑ": {"at 7° from a": 0.51, "along b": 0.88, "at 7° from the normal to the ab plane": 3.4}, "hole_density_of_states_mass_mₑ": 1.3, "effective_density_of_valence_states_at_300_K_per_cm3": 3.5e+19, "valence_top_at": "zone-boundary point k = (0, 0, 0.5)", "distance_to_the_next_valence_band_eV": 1.59}, "structure": {"cell": {"a": 13.94, "b": 3.985, "c": 10.263, "beta": 118.98}, "sites": [["In", "4i", 0.2236, 0, 0.6184], ["Sn", "4i", 0.4136, 0, 0.0979], ["S", "2a", 0, 0, 0], ["S", "4i", 0.2239, 0, 0.8496], ["S", "4i", 0.3749, 0, 0.5474]], "relaxed_in": "r²SCAN+rVV10", "starting_structure": "a calculated one from the Alexandria database"}, "ground_state": {"method": "r²SCAN+rVV10", "program": "dft", "energy_above_hull_meV_per_atom": 149, "magnetic_order": "none"}, "notes_on_the_results": {"notes": ["The gap of these bands, 0.47 eV, is well under HSE06's with spin–orbit coupling, 0.85, so their edges may be other states than the real ones, or have other shapes.", "The remaining notes are on the crystal's structure and ground state.", "In r²SCAN+rVV10, a gap as narrow as this crystal's is often half the real one, or less."], "on_the_method": {"known_error": "These bands' gap is far from HSE06's, which our tests don't cover, and a light band's mass can then be off by a factor of two or more."}}, "run_times": {"this_property": ["r²SCAN+rVV10 single point with band energies, 6 runs (9 atoms, 108 k-points): from 8 s (bands at 67 k-points) to 13 s (bands at 320 k-points) on 16 vCPUs (AMD EPYC), summing to 65 s.", "r²SCAN+rVV10 single point with band energies (9 atoms, 108 k-points, bands at 1 k-point): 11 s on 4 vCPUs (AMD EPYC).", "BoltzTraP2, band interpolation and Boltzmann transport (9 atoms, 3 bands, 590 irreducible k-points): 38 s on 4 vCPUs (AMD EPYC).", "Together these used 21 vCPU-minutes."]}}